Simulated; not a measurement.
{"formula": "CsRbFeF6", "space_group": "I-4m2", "property": "relaxed structure and formation energy", "method": {"name": "r²SCAN+U (U = 2.5 eV on Fe)", "program": "dft", "known_error": "On oxides and halides with a U in our tests, it missed measured formation enthalpies by 0.03 eV per atom and volumes by 1% on average. Its competing phases and elements may have used any of our builds. Put on one zero, their energies agreed within 0.13 meV per atom in nine of ten, but about one magnetic run in fifty ended in another state."}, "notes": ["A learned potential took the relaxation's first steps, and DFT finished it. No distortion of lower symmetry was looked for, except any that an order of spins or orbitals brings, so the crystal may be unstable against one.", "The hull is built from a list of measured and predicted phases of these elements, in the same method. Most of those were relaxed by a learned potential and then loosely by DFT, which in a few left the potential's cell as it was.", "The energies of the metals with a U, and of O₂, F₂ and Cl₂, each have a shift that is fitted to measured formation enthalpies.", "In our tests on fluorides of Cr and Co, the method favoured the metal's higher valence by about 0.2 eV per metal atom, which bears on the energy above the hull.", "A label such as F1 counts that element's sites, in the structure's order.", "The formation energy is relative to bcc Cs, bcc Rb, Fe's fitted energy and F₂'s fitted energy.", "In our tests on five chlorides and bromides, the gap in r²SCAN with a U was up to 1.5 eV too narrow. We have tested no fluoride, whose gap may be several eV too narrow.", "r²SCAN+U can choose the wrong magnetic order, or give one to a crystal that really has none.", "With a U, an order of the d orbitals can distort a crystal far more than it really does."], "caution": "Some of these results are doubtful; see the notes after them.", "structure": {"cell": {"a": 6.358, "c": 8.325}, "sites": [["Cs", "2a", 0, 0, 0], ["Rb", "2b", 0, 0, 0.5], ["Fe", "2c", 0, 0.5, 0.25], ["F", "4f", 0, 0.5, 0.0377], ["F", "8h", 0.2093, 0.7093, 0.25]], "relaxed_in": "r²SCAN+U (U = 2.5 eV on Fe)", "before_relaxation": {"source": "a guess, made by putting other elements into another crystal's structure, and relaxing or resizing it with learned potentials", "space_group": "F-43m", "cell": {"a": 8.698}, "sites": [["Cs", "4a", 0, 0, 0], ["Rb", "4b", 0.5, 0.5, 0.5], ["Fe", "4c", 0.25, 0.25, 0.25], ["F", "24g", 0.0431, 0.25, 0.25]]}}, "values": {"formation_energy_eV_per_atom": -2.66, "energy_above_hull_meV_per_atom": 8, "band_gap_eV": 0.59, "gap_is_direct": true, "least_direct_gap_eV": 0.59, "density_g_per_cm3": 3.83, "volume_Å3_per_atom": 18.7, "magnetic_order": "ferromagnetic", "kind_of_order_is_decided_in_this_method": false, "net_moment_μB_per_formula_unit": 4.0, "dimensions_of_bonding": 3, "is_polar": false, "nearest_neighbours_Å": {"Fe–F": 1.77, "Cs–F": 3.09, "Rb–F": 3.09}, "neighbours": {"Cs": "12 F (8 at 3.09 and 4 at 3.19 Å) [distorted CsF₁₂ cuboctahedron]", "Rb": "12 F (8 at 3.09 and 4 at 3.19 Å) [distorted RbF₁₂ cuboctahedron]", "Fe": "6 F (2 at 1.77 and 4 at 1.88 Å) [FeF₆ octahedron]", "F1": "1 Fe at 1.77 Å, 2 Cs at 3.19 Å and 2 Rb at 3.19 Å", "F2": "1 Fe at 1.88 Å, 2 Cs at 3.09 Å and 2 Rb at 3.09 Å"}, "shortest_distances_of_other_pairs_Å": {"Cs–Fe": 3.8, "Rb–Fe": 3.8}, "lowest_mixture_of_other_formulas": [{"formula": "Cs2FeF6", "space_group": "I4/mmm", "share_of_atoms": 0.5, "formation_energy_eV_per_atom": -2.675, "structure_is_from": "our own calculations"}, {"formula": "Rb2FeF6", "space_group": "Fmmm", "share_of_atoms": 0.5, "formation_energy_eV_per_atom": -2.66, "structure_is_by_analogy": true}], "energy_above_that_mixture_meV_per_atom": 8}, "notes_on_the_results": {"notes": ["The crystal's relaxation began in space group F-43m with 9 atoms in the primitive cell, and didn't keep that symmetry.", "No other structure of this formula was found to lie lower.", "The magnetic order is undecided, since the lowest states are too close to rank with confidence.", "The gap depends on the order: in r²SCAN+U and on the same k-points, another state, with opposed spins and no net moment, has a gap that is 0.17 eV wider.", "Occupations of the d shells' natural orbitals, out of 1 for each spin, with U = 2.5 eV on Fe: Fe, majority 0.99 × 4, 0.60 and minority 0.33, 0.29, 0.14 × 2, 0.13.", "The electrons with a U may settle in several states, and this is the lowest that a search found in this cell. The orbitals with a U have less symmetry than the starting structure, and the atoms were free to follow.", "The band gap is direct, at the zone-boundary point k = (0, 0, 1). Both edges of the gap belong to the majority spin. Here k is in the reciprocal axes of the conventional cell."]}, "run_times": {"relaxation_and_ground_state": ["The learned potential PET-OMat, first guess at the structure, which DFT may not use (9 atoms): 8 s on 4 vCPUs (Intel Xeon).", "r²SCAN+U single point, 7 runs (9 atoms): from 11 s (75 k-points, light settings) to 33 s (4×4×4 k-mesh, spin-polarised) on 4 vCPUs (Intel Xeon), summing to 3.1 min.", "r²SCAN+U search for the lowest filling of the orbitals, 4 runs (9 atoms, 16 k-points, spin-polarised, light settings): 7 to 76 s each on 4 vCPUs (Intel Xeon), summing to 2.1 min.", "r²SCAN+U relaxation, 3 runs (9 atoms, spin-polarised): from 6 s (5×5×5 k-mesh, 2 steps) to 18 s (6×6×6 k-mesh, 9 steps) on 16 vCPUs (Intel Xeon), summing to 35 s.", "r²SCAN+U relaxation (9 atoms, 75 k-points, spin-polarised, 7 steps): 23 s on 4 vCPUs (Intel Xeon).", "r²SCAN+U single point, 11 runs (spin-polarised): from 6 s (9 atoms, 3×3×3 k-mesh, light settings) to 31 s (9 atoms, 6×6×6 k-mesh) on 4 vCPUs (Intel Xeon), summing to 2.6 min.", "r²SCAN+U single point (18 atoms, 108 k-points, spin-polarised): 14 s on 16 vCPUs (Intel Xeon).", "r²SCAN+U single point with band energies (9 atoms, 6×6×6 k-mesh, bands at 94 k-points, spin-polarised): 14 s on 16 vCPUs (Intel Xeon).", "r²SCAN+U single point with band energies, 2 runs (9 atoms, 6×6×6 k-mesh, bands at 11 k-points, spin-polarised): 24 to 25 s each on 4 vCPUs (Intel Xeon).", "Together these used 54 vCPU-minutes."]}}